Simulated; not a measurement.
{"formula": "FeSi", "space_group": "C2/m", "property": "magnetic moments under pressure", "method": {"name": "r²SCAN, from cells of slightly less and more volume with the shape and atoms relaxed, at 0 K", "program": "dft", "known_error": "In our tests of r²SCAN on three strongly magnetic metals, the net moment's fall with pressure was within 12% of the measured one in two of them, but three times too small in YFe₂, and in 29 crystals whose d ln m/d ln V was 1 or more, another meta-GGA found no magnetic order in half, and typically differed by a factor of two in the rest."}, "notes": ["The remaining notes are on the crystal's structure and ground state.", "r²SCAN puts the magnetic metals Cr, Fe and Co too low in energy beside many of their compounds, so one that has been made can seem unstable, most of all where that element is among its competing phases.", "r²SCAN can give a metal moments that are too large, or that the real one lacks, and can choose the wrong order."], "structure": {"cell": {"a": 8.219, "b": 2.847, "c": 3.935, "beta": 106.38}, "sites": [["Fe", "4i", 0.1205, 0, 0.3192], ["Si", "4i", 0.38, 0, 0.1722]], "relaxed_in": "r²SCAN", "starting_structure": "a calculated one from the Alexandria database"}, "values": {"log_moment_slope_with_log_volume": 2.1, "hydrostatic_bulk_modulus_GPa": 177}, "measured": ["Measured on FeSi (P213): bulk modulus 178 GPa (X-ray diffraction in a diamond anvil cell).", "Measured on FeSi (phase not stated): bulk modulus 172 GPa (isothermal, K' fixed at 4.0, P-V-T X-ray diffraction).", "Measured on FeSi (B20, P213): bulk modulus 176 GPa (single crystal, single-crystal X-ray diffraction)."], "ground_state": {"method": "r²SCAN", "program": "dft", "energy_above_hull_meV_per_atom": 89, "magnetic_order": "antiferromagnetic"}, "notes_on_the_results": {"notes": ["With 2% less and more volume (steps of 0.02 in ln V), and the shape and atoms relaxed, in the same magnetic order, the pressure changes by +3.68 and −3.38 GPa, which is a bulk modulus of 177 GPa. Each 1% of volume changes a by 0.19%, b by 0.58% and c by 0.24%, and the angles too.", "The integral of the spin density's size, which is 0.95 μB per atom, changes by −4.33% when squeezed and by +4.07% when stretched, so d ln m/d ln V is 2.10.", "The remaining notes are on the crystal's structure and ground state.", "The crystal lies 89 meV per atom above another structure of this formula, one from the Materials Project in space group P2_13."]}, "run_times": {"this_property": ["r²SCAN relaxation in a fixed cell, 9 runs (8 atoms, 1,200 k-points, spin-polarised): from 9 s (1 step) to 47 s (4 steps) on 16 vCPUs, summing to 4.0 min."]}}